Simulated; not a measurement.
{"series": "Capture at the levels of B_C–v_C in 4H-SiC", "what_changes": "the charge", "about": "These values are gathered from the members' own records, and the series may have further members that aren't given here. A pair of members is compared in the methods that have both. The methods disagree on it if two put it in opposite orders, each by more than any stated margin, and it's otherwise too close to tell if one is within that margin. Signs are counted likewise. A percentage is null where the mean size is within the margin. Agreement between methods doesn't show that they're right.", "quantities": [{"quantity": "the level above the valence band, in eV", "methods_and_checks": ["DFT, in supercells of 120 to 224 sites, with the screened hybrid HSE06, r²SCAN with 1/ε∞ of exact exchange (DD-r²SCAN), the middle-range hybrid HISS and plain r²SCAN. Each has its own band edges and its own curves, along the line between the two charges' minima. A small v is a vacancy. HSE06's levels passed their lab check, missing 55 measured ones, mostly in Si, Ge and GaN, by 0.13 eV on average (10% of the gap), while HISS's and r²SCAN's failed it. HSE06's differences within a host missed by 0.14 eV, nearly their own mean size, its only three in oxides were about 0.4 eV too shallow, and no gate oxide or silicon nitride was checked."], "members": [{"member": "(+1/0)", "note": "It lies on the quasi-cubic site of C and the quasi-cubic site of C.", "HSE06": 1.95, "DD-r²SCAN": 2.04, "HISS": 2.31, "r²SCAN": 1.51}, {"member": "(0/-1)", "note": "It lies on the quasi-cubic site of C and the quasi-cubic site of C. Its own record has further notes.", "HSE06": 1.98, "DD-r²SCAN": 2.22, "HISS": 2.34, "r²SCAN": 1.69}], "agreement": {"margin": 0.03, "all methods": {"on_each_member's_sign": {"agree": 2, "disagree": 0}, "on_each_pair's_order": {"agree": 0, "disagree": 0}}, "DD-r²SCAN against HSE06": {"on_each_member's_sign": {"agree": 2, "disagree": 0}, "on_each_pair's_order": {"agree": 0, "disagree": 0}, "mean_difference": 0.165, "mean_absolute_difference_as_percent_of_the_mean_size": 8.4, "mean_absolute_difference_in_changes_between_members_as_percent_of_their_mean_size": 500.0}, "HISS against HSE06": {"on_each_member's_sign": {"agree": 2, "disagree": 0}, "on_each_pair's_order": {"agree": 0, "disagree": 0}, "mean_difference": 0.36, "mean_absolute_difference_as_percent_of_the_mean_size": 18.3, "mean_absolute_difference_in_changes_between_members_as_percent_of_their_mean_size": 0.0}, "r²SCAN against HSE06": {"on_each_member's_sign": {"agree": 2, "disagree": 0}, "on_each_pair's_order": {"agree": 0, "disagree": 0}, "mean_difference": -0.365, "mean_absolute_difference_as_percent_of_the_mean_size": 18.6, "mean_absolute_difference_in_changes_between_members_as_percent_of_their_mean_size": 500.0}}}, {"quantity": "the mean of the two charges' relaxation energies, in eV", "methods_and_checks": ["DFT, in supercells of 120 to 224 sites, with the screened hybrid HSE06, r²SCAN with 1/ε∞ of exact exchange (DD-r²SCAN), the middle-range hybrid HISS and plain r²SCAN. Each has its own band edges and its own curves, along the line between the two charges' minima. A small v is a vacancy. These missed their lab check: 20 in HSE06, mostly in GaN, were too large by 0.17 eV on average (53% of their mean), as an offset and not a factor, though changes within a host were good to 28%."], "members": [{"member": "(+1/0)", "note": "It lies on the quasi-cubic site of C and the quasi-cubic site of C.", "HSE06": 0.62, "DD-r²SCAN": 0.62, "HISS": 0.67, "r²SCAN": 0.56}, {"member": "(0/-1)", "note": "It lies on the quasi-cubic site of C and the quasi-cubic site of C. Its own record has further notes.", "HSE06": 0.68, "DD-r²SCAN": 0.72, "HISS": 0.78, "r²SCAN": 0.65}], "agreement": {"margin": 0.03, "all methods": {"on_each_member's_sign": {"agree": 2, "disagree": 0}, "on_each_pair's_order": {"disagree": 0}}, "DD-r²SCAN against HSE06": {"on_each_member's_sign": {"agree": 2, "disagree": 0}, "on_each_pair's_order": {"disagree": 0}, "mean_difference": 0.02, "mean_absolute_difference_as_percent_of_the_mean_size": 3.1, "mean_absolute_difference_in_changes_between_members_as_percent_of_their_mean_size": 66.7}, "HISS against HSE06": {"on_each_member's_sign": {"agree": 2, "disagree": 0}, "on_each_pair's_order": {"disagree": 0}, "mean_difference": 0.075, "mean_absolute_difference_as_percent_of_the_mean_size": 11.5, "mean_absolute_difference_in_changes_between_members_as_percent_of_their_mean_size": 83.3}, "r²SCAN against HSE06": {"on_each_member's_sign": {"agree": 2, "disagree": 0}, "on_each_pair's_order": {"disagree": 0}, "mean_difference": -0.045, "mean_absolute_difference_as_percent_of_the_mean_size": 6.9, "mean_absolute_difference_in_changes_between_members_as_percent_of_their_mean_size": 50.0}}}, {"quantity": "the classical barrier to capturing an electron, in eV, where the level is in the gap and the curves give one under 2.5", "methods_and_checks": ["DFT, in supercells of 120 to 224 sites, with the screened hybrid HSE06, r²SCAN with 1/ε∞ of exact exchange (DD-r²SCAN), the middle-range hybrid HISS and plain r²SCAN. Each has its own band edges and its own curves, along the line between the two charges' minima. A small v is a vacancy. These missed their lab check: half of 16 in HSE06 were 0.12 to 2.3 eV where the measured activation energy is under 0.09, so a high one doesn't show that the real capture is slow."], "members": [{"member": "(+1/0)", "note": "It lies on the quasi-cubic site of C and the quasi-cubic site of C. HSE06's is 0.2 to 0.3, by where the extension begins. DD-r²SCAN's and r²SCAN's rest on an extended curve."}, {"member": "(0/-1)", "note": "It lies on the quasi-cubic site of C and the quasi-cubic site of C. Its own record has further notes.", "r²SCAN": 0.03}]}, {"quantity": "the classical barrier to capturing a hole, in eV, where the level is in the gap and the curves give one under 2.5", "methods_and_checks": ["DFT, in supercells of 120 to 224 sites, with the screened hybrid HSE06, r²SCAN with 1/ε∞ of exact exchange (DD-r²SCAN), the middle-range hybrid HISS and plain r²SCAN. Each has its own band edges and its own curves, along the line between the two charges' minima. A small v is a vacancy. These missed their lab check: half of 16 in HSE06 were 0.12 to 2.3 eV where the measured activation energy is under 0.09, so a high one doesn't show that the real capture is slow."], "members": [{"member": "(+1/0)", "note": "It lies on the quasi-cubic site of C and the quasi-cubic site of C."}, {"member": "(0/-1)", "note": "It lies on the quasi-cubic site of C and the quasi-cubic site of C. Its own record has further notes. HSE06's, DD-r²SCAN's, HISS's and r²SCAN's rest on an extended curve."}]}]}